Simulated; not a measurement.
{"formula": "SbAsTeSe2", "space_group": "R3m", "property": "electric field gradients and quadrupole couplings", "method": {"name": "r²SCAN+rVV10", "program": "dft", "known_error": "In our tests on 74 crystals, 83 quadrupole couplings of various elements lay typically 10% from the measured ones, and within 25% four times in five, though small ones can be far off."}, "notes": ["The gradients are for atoms at rest. Vzz is the tensor's principal value of largest size. A coupling is the size of eQVzz/h, for the isotope's tabulated quadrupole moment Q (Stone, IAEA, INDC(NDS)-0833, 2021). A site's number counts its element's sites in the structure's order.", "Spin–orbit coupling is left out, which can move the gradients at and beside Sb and Te. In our tests it moved some heavy elements' by next to nothing, and Bi's in Bi₂Se₃ by over half.", "The remaining notes are on the crystal's structure and ground state.", "The ground state's two gaps alone don't show whether spin–orbit coupling has inverted the bands.", "Without spin–orbit coupling, a narrow gap in r²SCAN+rVV10 of a compound of Sb, Te, Hg or Tl can be too wide as well as too narrow.", "With spin–orbit coupling a gap in r²SCAN+rVV10 is usually too narrow, unless the bands are inverted, so it needn't be nearer the real one than the gap without."], "structure": {"cell": {"a": 3.994, "c": 29.117}, "sites": [["Sb", "3a", 0, 0, 0], ["As", "3a", 0, 0, 0.2115], ["Te", "3a", 0, 0, 0.8235], ["Se", "3a", 0, 0, 0.3875], ["Se", "3a", 0, 0, 0.6035]], "relaxed_in": "r²SCAN+rVV10", "starting_structure": "a calculated one, made by putting other elements into a structure from the Materials Project or the Crystallography Open Database and relaxing it with the learned potential PET-OMat"}, "values": {"sites": {"Sb": {"Vzz_1e21_V_per_m2": -0.083, "asymmetry": 0.0, "isotope": "121Sb", "quadrupole_coupling_size_MHz": 1.08, "highest_NQR_line_MHz": 0.325}, "As": {"Vzz_1e21_V_per_m2": 0.21, "asymmetry": 0.0, "Vzz_axis": "along c", "isotope": "75As", "quadrupole_coupling_size_MHz": 1.54, "highest_NQR_line_MHz": 0.772}, "Te": {"Vzz_1e21_V_per_m2": -9.66, "asymmetry": 0.0}, "Se1": {"Vzz_1e21_V_per_m2": -1.5, "asymmetry": 0.0}, "Se2": {"Vzz_1e21_V_per_m2": 6.7, "asymmetry": 0.0}}}, "ground_state": {"method": "r²SCAN+rVV10", "program": "dft", "energy_above_hull_meV_per_atom": 6, "magnetic_order": "none"}, "notes_on_the_results": {"notes": ["By Löwdin's projections, As's p orbital along the axis of Vzz holds 0.97 electrons, and the two across it 0.97 each on average. These counts move charge from anions to cations, so they compare only between sites with like neighbours, and to about 0.03 electron. In our tests an imbalance of under 0.2 electron followed the gradient poorly."]}, "run_times": {"this_property": ["r²SCAN+rVV10 single point with electric field gradients (5 atoms, 392 k-points): 12 s on 4 vCPUs (AMD EPYC).", "r²SCAN+rVV10 single point (5 atoms, 392 k-points): 16 s on 4 vCPUs (AMD EPYC).", "Together these used 1.9 vCPU-minutes."]}}